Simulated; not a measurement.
{"formula": "CH3N4NaO2", "space_group": "P2_1/c", "property": "band gap", "method": {"name": "HSE06, without phonons or spin–orbit coupling, but for the values that name the coupling", "program": "dft"}, "notes": ["Coordinates of k are in the reciprocal axes of the conventional cell."], "caution": "The crystal's structure or ground state is in some doubt; see the notes after the results.", "values": {"band_gap_eV": 5.28, "gap_type": "direct", "valence_top_at": "Γ", "conduction_bottom_at": "Γ", "least_direct_gap_eV": 5.28, "band_gap_with_spin_orbit_eV": 5.28}, "structure": {"cell": {"a": 3.433, "b": 15.153, "c": 8.569, "beta": 107.64}, "sites": [["Na", "4e", 0.1402, 0.0735, 0.3713], ["C", "4e", 0.0534, 0.6364, 0.8155], ["O", "4e", 0.2093, 0.581, 0.9263], ["O", "4e", 0.4753, 0.0487, 0.1744], ["N", "4e", 0.0975, 0.2364, 0.3163], ["N", "4e", 0.1268, 0.7251, 0.8225], ["N", "4e", 0.2243, 0.1224, 0.8333], ["N", "4e", 0.3043, 0.2013, 0.9068], ["H", "4e", 0.3264, 0.7392, 0.4176], ["H", "4e", 0.3611, 0.0718, 0.0644], ["H", "4e", 0.5333, 0.5137, 0.6586]], "relaxed_in": "r²SCAN+rVV10", "starting_structure": "a measured one from the Crystallography Open Database"}, "ground_state": {"method": "r²SCAN+rVV10", "program": "dft", "energy_above_hull_meV_per_atom": 175, "band_gap_eV": 4.21, "magnetic_order": "none"}, "notes_on_the_results": {"notes": ["The valence bands are as high at a point near k = (0.02, 0, 0.26), to within 0.01 eV.", "Spin–orbit coupling doesn't change the gap in r²SCAN on this structure, and so is taken not to change HSE06's.", "The remaining notes are on the crystal's structure and ground state.", "Its volume ends 5% smaller than in the measured structure from which it began."], "on_the_method": {"known_error": "In our tests on crystals other than halides to which it gave 4 to 6 eV, HSE06 missed 14 measured band gaps by 0.4 eV on average, nearly always too narrow, and 28 edges of absorption by as much, either way."}}, "run_times": {"this_property": ["HSE06 single point with band energies (44 atoms, 12 k-points, bands at 6 k-points): 36 s on 16 vCPUs (AMD EPYC).", "r²SCAN single point (44 atoms, 20 k-points): 14 s on 4 vCPUs (AMD EPYC).", "r²SCAN single point (44 atoms, 96 k-points): 15 s on 16 vCPUs (AMD EPYC).", "r²SCAN single point with band energies, 2 runs (44 atoms, 20 k-points): 8 s (bands at 15 k-points) and 14 s (bands at 52 k-points) on 16 vCPUs (AMD EPYC).", "r²SCAN+SOC single point with band energies (44 atoms, 20 k-points, with a search for the band edges over many further k-points): 22 s on 16 vCPUs (AMD EPYC).", "Together these used 26 vCPU-minutes.", "Of these, the runs added for a study of the band edges with spin–orbit coupling (methods run: r²SCAN, r²SCAN+SOC) used 17 vCPU-minutes.", "A calculation may also rest on runs that weren't added for it."]}}